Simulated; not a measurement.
{"formula": "VOCl", "space_group": "Pmmn", "property": "relaxed structure and ground state", "method": {"name": "r²SCAN+U+rVV10 (U = 1 eV on V)", "program": "dft", "in_general": "The crystal is relaxed with density functional theory in a plane-wave PAW code, using r²SCAN+U+rVV10, with spin. That is r²SCAN, a meta-GGA functional, with the nonlocal rVV10 term for dispersion forces and Dudarev's U of 1.4 eV on Ti, 1 eV on V, 1 eV on Cr, 1.7 eV on Mn, 2.5 eV on Fe, 2.3 eV on Co, 2.4 eV on Ni, 2.7 eV on Mo and 3 eV on W. DFT starts from a learned potential's guess (PET-MAD or PET-OMat) where that lies near the starting structure, and from the starting structure too where the guess goes far. A few collinear magnetic orders are tried wherever a moment survives, and the relaxation keeps the starting symmetry unless such an order, or an order of the orbitals, lowers it. All this is at 0 K, for perfectly ordered crystals, without zero-point energy or spin–orbit coupling. Each U acts on the metal's d orbitals, made orthogonal to its neighbours' orbitals. Shinagawa et al. fitted the values to oxides' enthalpies and cathodes' voltages (2026, arXiv:2611.35542), and we refitted V's and Fe's to measured enthalpies, since theirs act on other orbitals and are too strong on these. With a U the d electrons can settle in several states. So where a magnetic ion's electrons have a choice of orbitals, or a magnet has little or no gap, the DFT code searches for the lowest state within the cell. Where its orbitals have less symmetry than the crystal, the atoms are free to follow. Bonding puts some charge into orbitals that are formally empty, most often under 0.4 of an electron for each orbital and spin, but up to about 0.75 in those that point at the anions around trivalent or tetravalent Mn or Ni. So a d shell's printed occupations add up to more than its ion's count, by about 0.3 for a divalent ion in an oxide, 1 for a trivalent one, 2 for a tetravalent one, and 2 to 4.5 where it is formally empty.", "caveats": ["The reference energies of O₂, F₂, Cl₂ and each metal with a U, and most values of U, were fitted to measured formation enthalpies, which may have included this crystal's."]}, "caution": "Some of these results are doubtful; see the notes after them.", "values": {"volume_Å3_per_atom": 16.39, "density_g_per_cm3": 3.46, "formation_energy_eV_per_atom": -2.098, "band_gap_eV": 1.56, "least_direct_gap_eV": 1.62, "magnetic_order": "antiferromagnetic", "net_spin_moment_μB_per_formula_unit": 0.0, "largest_atomic_spin_moment_μB": 1.51}, "structure": {"origin_choice": 2, "cell": {"a": 3.31, "b": 3.753, "c": 7.917}, "sites": [["V", "2a", 0.25, 0.25, 0.1166], ["O", "2b", 0.25, 0.75, 0.0457], ["Cl", "2b", 0.25, 0.75, 0.6687]], "relaxed_in": "r²SCAN+U+rVV10 (U = 1 eV on V)", "starting_structure": "a measured one from the Crystallography Open Database", "before_relaxation": {"space_group": "Pmmn", "origin_choice": 2, "cell": {"a": 3.3, "b": 3.78, "c": 7.91}, "sites": [["V", "2a", 0.25, 0.25, 0.1148], ["O", "2b", 0.25, 0.75, 0.0458], ["Cl", "2b", 0.25, 0.75, 0.6721]]}}, "measured": ["Measured at an unlisted temperature: a = 3.300 Å, b = 3.780 Å and c = 7.910 Å (Haase and Brauer, Acta Crystallographica B 31, 2521, 1975; COD 2106692). The relaxed volume is 0.3% smaller. In the measured cell, the relaxed fractional coordinates put every atom within 0.03 Å of its measured place."], "notes_on_the_results": {"notes": ["Relaxed VOCl: space group Pmmn, 6 atoms in the primitive cell, 16.39 Å³ per atom, 3.46 g/cm³", "Neighbours: V has 4 O (2 at 1.96 and 2 at 2.09 Å) and 2 Cl at 2.37 Å [VO₄Cl₂ octahedron, angles 80 to 104°]. O has 4 V (2 at 1.96 and 2 at 2.09 Å). Cl has 2 V at 2.37 Å (88° apart). The shortest V–V distance is 3.11 Å.", "The strongest bonds, judged by their lengths, form layers, and the shortest contact between those is Cl–Cl at 3.66 Å.", "DFT ends in this structure both from the starting structure and from a learned potential's guess.", "Formation energy: −2.098 eV per atom, from V's fitted energy, O₂'s fitted energy and Cl₂'s fitted energy.", "Magnetism: antiferromagnetic, with no net moment. Spins are opposed in half of the V–V pairs at 3.11 Å and in all at 3.31 Å. The spins form alternating (110) layers, 2.5 Å apart. The pairs that O bridges at over 140° are V–O–V at 3.75 Å (147°), all opposed. The moments within atomic spheres, whose radii are about 0.4 of each atom's shortest bond and so grow with it, are V ±1.51 μB.", "This is the lowest state found from eight collinear starts. On the structure relaxed from parallel spins, rougher runs with fewer k-points give the states these energies in meV per V, by the share of V–V pairs that are opposed: this order (half at 3.11 Å, all at 3.33 Å, all at 3.75 Å and half at 6.56 Å), −10.4; half at 3.11 Å, none at 3.33 Å, all at 3.75 Å and half at 6.56 Å, −5.3; parallel, 0; none at 3.11 Å, none at 3.33 Å, none at 3.75 Å and all at 6.56 Å, 0.0. With each relaxed and with the full k-points, this state lies 12.7 meV per V below parallel spins. The list leaves out further states, from +1.8 up.", "This order strains the crystal by up to 0.3%, which is averaged out in the structure above.", "Occupations of the d shells' natural orbitals, out of 1 for each spin, with U = 1 eV on V: V, majority 0.99 × 2, 0.25 × 2, 0.15 and minority 0.22, 0.21, 0.11, 0.08, 0.07.", "These electrons may settle in several states, and this is the lowest that a search found in this cell.", "Band gap (r²SCAN+U+rVV10): 1.56 eV, indirect. The least direct gap is 1.62 eV. That is in the zone of the magnetic cell, which is twice as large as the crystal's primitive cell and folds its bands."]}, "run_times": {"this_calculation": ["r²SCAN+U+rVV10 single point, 17 runs: from 5 s (6 atoms, 100 k-points, spin-polarised) to 31 s (6 atoms, 384 k-points, spin-polarised) on 4 vCPUs, summing to 3.1 min.", "r²SCAN+U+rVV10 search for the lowest filling of the orbitals, 3 runs (spin-polarised, light settings): from 14 s (12 atoms, 12 k-points) to 17 s (6 atoms, 30 k-points) on 4 vCPUs, summing to 47 s.", "r²SCAN+U+rVV10 relaxation, 2 runs (6 atoms, spin-polarised): 9 s (100 k-points, 5 steps) and 14 s (80 k-points, 9 steps) on 4 vCPUs (AMD EPYC).", "r²SCAN+U+rVV10 relaxation, 5 runs (spin-polarised): from 5 s (6 atoms, 384 k-points, 2 steps) to 18 s (12 atoms, 63 k-points, 7 steps) on 16 vCPUs, summing to 51 s.", "r²SCAN+U+rVV10 single point with band energies, 2 runs (12 atoms, 192 k-points, spin-polarised): 17 s (bands at 125 k-points) and 17 s (bands at 50 k-points) on 16 vCPUs.", "Together these used 40 vCPU-minutes."]}}